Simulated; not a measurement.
{"formula": "Li2Mg3H8", "space_group": "Cmce", "property": "band gap", "method": {"name": "HSE06, without phonons or spin–orbit coupling, but for the values that name the coupling", "program": "dft", "known_error": "In our tests on crystals other than halides to which it gave 4 to 6 eV, HSE06 missed 14 measured band gaps by 0.4 eV on average, nearly always too narrow, and 28 edges of absorption by as much, either way."}, "notes": ["Coordinates of k are in the reciprocal axes of the conventional cell."], "structure": {"cell": {"a": 5.934, "b": 11.318, "c": 8.172}, "sites": [["Li", "8f", 0, 0.1192, 0.391], ["Mg", "4a", 0, 0, 0], ["Mg", "8e", 0.25, 0.3546, 0.25], ["H", "8f", 0, 0.0176, 0.7601], ["H", "8f", 0, 0.2506, 0.2549], ["H", "16g", 0.2407, 0.1158, 0.9812]], "relaxed_in": "r²SCAN", "starting_structure": "a calculated one from the Alexandria database"}, "values": {"band_gap_eV": 4.22, "gap_type": "direct", "valence_top_at": "zone-boundary point k = (0, 1, 0)", "conduction_bottom_at": "zone-boundary point k = (0, 1, 0)", "least_direct_gap_eV": 4.22, "band_gap_with_spin_orbit_eV": 4.22}, "ground_state": {"method": "r²SCAN", "program": "dft", "energy_above_hull_meV_per_atom": 36, "band_gap_eV": 3.72, "magnetic_order": "none"}, "notes_on_the_results": {"notes": ["Spin–orbit coupling doesn't change the gap in r²SCAN on this structure, and so is taken not to change HSE06's."]}, "run_times": {"this_property": ["HSE06 single point with band energies (26 atoms, 32 k-points, bands at 1 k-point): 13 s on 16 vCPUs (Intel Xeon).", "r²SCAN+SOC single point with band energies (26 atoms, 45 k-points, with a search for the band edges over many further k-points): 11 s on 16 vCPUs (AMD EPYC).", "Together these used 6.4 vCPU-minutes.", "Of these, the runs added for a study of the band edges with spin–orbit coupling (methods run: r²SCAN+SOC) used 2.9 vCPU-minutes.", "A calculation may also rest on runs that weren't added for it."]}}